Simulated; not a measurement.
{"formula": "TaNbCS2", "space_group": "P3m1", "property": "relaxed structure and formation energy", "method": {"name": "r²SCAN+rVV10", "program": "dft", "known_error": "On layered crystals in our tests, it missed measured formation enthalpies by 0.08 eV per atom and volumes by 1.9% on average. Its competing phases and elements may have used any of our builds. Put on one zero, their energies agreed within 0.13 meV per atom in nine of ten, but about one magnetic run in fifty ended in another state."}, "notes": ["A learned potential took the relaxation's first steps, and DFT finished it. No distortion of lower symmetry was looked for, except any that an order of spins or orbitals brings, so the crystal may be unstable against one.", "The values with spin–orbit coupling rest on a further run, with no atom moved. All the others leave it out.", "The hull is built from a list of measured and predicted phases of these elements, in the same method. Most of those were relaxed by a learned potential and then loosely by DFT, which in a few left the potential's cell as it was.", "In our tests the cohesive energies of 22 transition metals missed by 0.4 eV per atom on average, and a compound carries its elements' errors in proportion.", "The states at the Fermi level are averaged over about 0.1 eV.", "A label such as S1 counts that element's sites, in the structure's order.", "Our list of phases has no other structure of this formula, so none was compared."], "values": {"formation_energy_eV_per_atom": -1.068, "energy_above_hull_meV_per_atom": 31, "cohesive_energy_eV_per_atom": 6.86, "band_gap_eV": 0.0, "states_at_fermi_level_per_eV_per_atom": 0.28, "unenhanced_sommerfeld_coefficient_mJ_per_K2_per_mol_of_atoms": 0.65, "density_g_per_cm3": 7.24, "volume_Å3_per_atom": 16.06, "magnetic_order": "none", "formation_energy_with_spin_orbit_eV_per_atom": -1.065, "band_gap_with_spin_orbit_eV": 0.0, "states_at_fermi_level_with_spin_orbit_per_eV_per_atom": 0.28, "dimensions_of_bonding": 2, "is_polar": true, "nearest_neighbours_Å": {"Ta–C": 2.22, "Nb–C": 2.25, "Ta–S": 2.48, "Nb–S": 2.49}, "neighbours": {"Ta": "3 C at 2.22 Å and 3 S at 2.48 Å [TaC₃S₃ octahedron, angles 83 to 95°]", "Nb": "3 C at 2.25 Å and 3 S at 2.49 Å [NbC₃S₃ octahedron, angles 82 to 94°]", "C": "3 Ta at 2.22 Å and 3 Nb at 2.25 Å", "S1": "3 Nb at 2.49 Å", "S2": "3 Ta at 2.48 Å"}, "shortest_distances_of_other_pairs_Å": {"Ta–Nb": 3.04, "Ta–Ta": 3.28, "Nb–Nb": 3.28}, "lowest_mixture_of_other_formulas": [{"formula": "Nb2S3", "space_group": "P6_322", "share_of_atoms": 0.5, "formation_energy_eV_per_atom": -1.361, "structure_is_from": "our own calculations"}, {"formula": "Ta2CS2", "space_group": "P3m1", "share_of_atoms": 0.25, "formation_energy_eV_per_atom": -1.096, "structure_is_from": "our own calculations"}, {"formula": "TaC", "space_group": "Fm-3m", "share_of_atoms": 0.2, "formation_energy_eV_per_atom": -0.721, "structure_is_from": "the Materials Project"}, {"formula": "C", "share_of_atoms": 0.05}], "energy_above_that_mixture_meV_per_atom": 31}, "structure": {"cell": {"a": 3.277, "c": 8.632}, "sites": [["Ta", "1a", 0, 0, 0], ["Nb", "1b", "1/3", "2/3", 0.2749], ["C", "1c", "2/3", "1/3", 0.1343], ["S", "1a", 0, 0, 0.4622], ["S", "1b", "1/3", "2/3", 0.8136]], "relaxed_in": "r²SCAN+rVV10", "before_relaxation": {"source": "a calculated one from the Open Quantum Materials Database", "space_group": "P3m1", "cell": {"a": 3.286, "c": 9.578}, "sites": [["Ta", "1a", 0, 0, 0], ["Nb", "1b", "1/3", "2/3", 0.2493], ["C", "1c", "2/3", "1/3", 0.1213], ["S", "1a", 0, 0, 0.4208], ["S", "1b", "1/3", "2/3", 0.8301]]}}, "notes_on_the_results": {"notes": ["Through its 3 C and 3 S, Ta shares edges with 6 Ta and 3 Nb, and corners with 3 Nb. Through its 3 C and 3 S, Nb shares edges with 3 Ta and 6 Nb, and corners with 3 Ta.", "The strongest bonds, judged by their lengths, form layers, and the shortest contact between those is S–S at 3.58 Å.", "The formation energy is relative to bcc Ta, bcc Nb, graphite and orthorhombic S₈.", "No lower state came from starting with parallel or opposed spins.", "Its electrons could fill whole bands, but these overlap the next by at least 1.24 eV."]}, "run_times": {"relaxation_and_ground_state": ["The learned potential PET-MAD, first guess at the structure, which DFT may not use (5 atoms): 13 s on 4 vCPUs (AMD EPYC).", "r²SCAN+rVV10 single point, 7 runs: from 9 s (5 atoms, 576 k-points, light settings) to 18 s (5 atoms, 432 k-points, spin-polarised, light settings) on 4 vCPUs (AMD EPYC), summing to 96 s.", "r²SCAN+rVV10 single point, 2 runs (10 atoms, spin-polarised, light settings): 12 s (216 k-points) and 13 s (288 k-points) on 16 vCPUs (AMD EPYC).", "r²SCAN+rVV10 relaxation (5 atoms, 484 k-points, 7 steps): 22 s on 4 vCPUs (AMD EPYC).", "r²SCAN+rVV10 relaxation (5 atoms, 1,125 k-points, 5 steps): 13 s on 16 vCPUs (AMD EPYC).", "r²SCAN+rVV10 single point with band energies (5 atoms, 576 k-points, bands at 323 k-points): 8 s on 16 vCPUs (AMD EPYC).", "r²SCAN+rVV10 single point with density of states (5 atoms, 243 k-points, 1,944-point k-mesh for the density of states): 20 s on 4 vCPUs (AMD EPYC).", "r²SCAN+rVV10+SOC single point with density of states (5 atoms, 243 k-points, 1,944-point k-mesh for the density of states): 15 s on 16 vCPUs (AMD EPYC).", "Together these used 26 vCPU-minutes."]}}